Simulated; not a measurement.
{"formula": "Sr2Au7Bi", "space_group": "P-4m2", "property": "plasma frequency and Fermi velocity", "method": {"name": "r²SCAN", "program": "The DFT code and BoltzTraP2 26.3.1", "known_error": "In our tests on 28 metals, its plasma frequencies missed the measured ones by 13% in the median and were mostly too high, most of all in the magnets Fe and FeSn, at 1.7 and 2.6 times the measured."}, "notes": ["BoltzTraP2 interpolated the bands from 544 irreducible k-points. The sums over the Fermi surface are at 300 K, without spin–orbit coupling. The plasma frequency is Drude's, unscreened. All electrons are taken to have one mean free path λ, which isn't calculated. Correlations that make electrons heavier are left out."], "values": {"plasma_frequency_eV": 4.16, "rms_fermi_velocity_1e5_m_per_s": 7.11, "resistivity_times_mean_free_path_1e-16_ohm_m2": 21.3, "lowest_plasma_frequency_eV": 3.17, "highest_plasma_frequency_eV": 4.57, "resistivity_times_mean_free_path_along_best_axis_1e-16_ohm_m2": 18.2, "resistivity_times_mean_free_path_along_worst_axis_1e-16_ohm_m2": 32.7}, "structure": {"cell": {"a": 4.314, "c": 12.81}, "sites": [["Sr", "2g", 0, 0.5, 0.233], ["Au", "1a", 0, 0, 0], ["Au", "1b", 0.5, 0.5, 0], ["Au", "1c", 0.5, 0.5, 0.5], ["Au", "2g", 0, 0.5, 0.6553], ["Au", "2g", 0, 0.5, 0.8616], ["Bi", "1d", 0, 0, 0.5]], "relaxed_in": "r²SCAN", "starting_structure": "a calculated one from the Alexandria database"}, "ground_state": {"method": "r²SCAN", "program": "dft", "energy_above_hull_meV_per_atom": 66, "magnetic_order": "none"}, "notes_on_the_results": {"notes": ["The plasma frequency is 4.57 eV in the ab plane and 3.17 along c, with a root mean square of 4.16. On their own k-mesh, these sums have 0.31 states per eV and atom at the Fermi level.", "The resistivity times λ is 18.2 × 10⁻¹⁶ Ω m² in the ab plane and 32.7 along c, with a harmonic mean of 21.3."]}, "run_times": {"this_property": ["r²SCAN single point with band energies (10 atoms, 243 k-points, bands at 45 k-points): 73 s on 4 vCPUs (Intel Xeon).", "r²SCAN single point with band energies, 6 runs (10 atoms, 243 k-points): from 19 s (bands at 98 k-points) to 84 s (bands at 320 k-points) on 16 vCPUs, summing to 4.9 min.", "BoltzTraP2, band interpolation and Boltzmann transport, 4 runs (10 atoms): from 7 s (7 bands, 45 irreducible k-points) to 9 s (8 bands, 216 irreducible k-points) on 4 vCPUs (AMD EPYC), summing to 31 s.", "Together these used 86 vCPU-minutes."]}}